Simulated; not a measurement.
{"formula": "AgCd2GaS4", "space_group": "Pmn2_1", "property": "relaxed structure and ground state", "method": {"name": "rev-vdW-DF2", "program": "VASP 6.6.1", "in_general": "The crystal is relaxed with density functional theory in VASP, a plane-wave PAW code, using rev-vdW-DF2, a nonlocal van der Waals functional, with spin. DFT starts from a learned potential's guess (PET-MAD or PET-OMat) where that lies near the starting structure, and from the starting structure too where the guess goes far. A few collinear magnetic orders are tried wherever a moment survives, and the relaxation keeps the starting symmetry unless such an order lowers it. All this is at 0 K, for perfectly ordered crystals, without zero-point energy, spin–orbit coupling or a Hubbard U. VASP gives the energies, forces and stresses, and our own optimiser moves the atoms and the cell, with the stress corrected for the finite cutoff."}, "structure": {"cell": {"a": 8.167, "b": 6.937, "c": 6.65}, "sites": [["Ag", "2a", 0, 0.1589, 0], ["Cd", "4b", 0.2473, 0.3247, 0.496], ["Ga", "2a", 0, 0.8232, 0.5006], ["S", "2a", 0, 0.1357, 0.6177], ["S", "2a", 0, 0.8219, 0.1545], ["S", "4b", 0.235, 0.675, 0.6134]], "relaxed_in": "rev-vdW-DF2", "starting_structure": "a measured one from the Crystallography Open Database", "before_relaxation": {"space_group": "Pmn2_1", "cell": {"a": 8.139, "b": 6.939, "c": 6.601}, "sites": [["Ag", "2a", 0, 0.161, 0], ["Cd", "4b", 0.2477, 0.3264, 0.4972], ["Ga", "2a", 0, 0.8257, 0.5002], ["S", "2a", 0, 0.1394, 0.6132], ["S", "2a", 0, 0.8222, 0.1461], ["S", "4b", 0.2357, 0.6725, 0.6132]]}}, "values": {"volume_Å3_per_atom": 23.55, "density_g_per_cm3": 4.68, "formation_energy_eV_per_atom": -0.589, "band_gap_eV": 0.95, "least_direct_gap_eV": 0.95, "magnetic_order": "none"}, "measured": ["Measured at an unlisted temperature: a = 8.139 Å, b = 6.939 Å and c = 6.601 Å (Pervukhina et al., Acta Crystallographica E, 2005; COD 2205826). The relaxed volume is 1.1% larger. In the measured cell, the relaxed fractional coordinates put every atom within 0.05 Å of its measured place."], "notes_on_the_results": {"notes": ["Relaxed AgCd₂GaS₄: space group Pmn2_1, 16 atoms in the primitive cell, 23.55 Å³ per atom, 4.68 g/cm³", "Neighbours: Ag has 4 S (2 at 2.55 and 2 at 2.57 Å) [AgS₄ tetrahedron, angles 107 to 115°]. Cd has 4 S (1 at 2.53, 1 at 2.54 and 2 at 2.55 Å) [CdS₄ tetrahedron]. Ga has 4 S at 2.30 Å [GaS₄ tetrahedron]. S1 has 1 Ga at 2.30 Å, 2 Cd at 2.54 Å and 1 Ag at 2.55 Å. S2 has 1 Ga at 2.30 Å, 2 Cd at 2.53 Å and 1 Ag at 2.55 Å. S3 has 1 Ga at 2.30 Å, 2 Cd at 2.55 Å and 1 Ag at 2.57 Å. The shortest Ag–Cd distance is 3.94 Å.", "Formation energy: −0.589 eV per atom, from fcc Ag (space group Fm-3m), hcp Cd (space group P6_3/mmc), α-Ga (space group Cmce) and orthorhombic S₈ (space group Fddd).", "Magnetism: no moments survive from a start with parallel spins.", "Band gap (rev-vdW-DF2): 0.95 eV, direct, at Γ."]}, "run_times": {"this_calculation": ["VASP, rev-vdW-DF2 single point, 3 runs (16 atoms): from 69 s (3×3×3 k-mesh, spin-polarised, light settings) to 2.3 min (64 k-points) on 32 vCPUs (AMD EPYC), summing to 5.1 min.", "The learned potential PET-OMat, finite-difference Hessian to precondition DFT's relaxation (16 atoms): 12 s on 4 vCPUs (AMD EPYC).", "VASP, rev-vdW-DF2 relaxation (16 atoms, 36 k-points, 3 steps): 7.4 min on 32 vCPUs (Intel Xeon).", "VASP, rev-vdW-DF2 single point with band energies (16 atoms, 54 k-points, bands at 97 k-points): 4.6 min on 32 vCPUs (AMD EPYC).", "Together these used 9.2 vCPU-hours."]}}